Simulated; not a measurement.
{"formula": "Ti3Mn2Cu", "space_group": "P4/mmm", "property": "orbital make-up of the electronic states", "method": {"name": "r²SCAN, with Löwdin's projections of the states", "program": "our DFT code", "known_error": "In our tests on 61 crystals, our DFT code and VASP agreed within 0.05 eV on a centre and 1 point on a share nine times in ten, but another choice of orbitals often changes a share by 10 to 60% of itself, and typically moves a centre by 0.1 eV, or by 0.3 for an early metal's d and 0.7 for a metal's p."}, "notes": ["Our DFT code projects the states on free atoms' orbitals, made orthogonal by Löwdin's method, and our own script averages over energy, so counts and shares are approximate.", "A shell's centre is the mean energy of the middle 80% of its filled states, over all its element's atoms, and its marks are the means around their 10% and 90% points. Its count includes its share of the bonds, so a formally empty shell has one too.", "Energies are from the Fermi level, and states are counted down to −12 eV, or −17 for Ti 3d. A shell may have gaps between its marks, so its centre is a mean and needn't be a level. Weight in a distant band can pull a mark far out, and the centre too.", "Densities of states are of both spins, and are converged to about 5%, except beside narrow peaks and in dips. Those at the Fermi level are averaged over about 0.1 eV, so beside a steep edge they take in its tail.", "The rest of the states lies in shells that aren't named, such as most elements' outer s, or in no orbital, as between the atoms. Most metals' empty p shells aren't projected on, so their neighbours' counts and shares take in part of that weight.", "The remaining notes are on the crystal's structure and ground state.", "r²SCAN can give a metal moments that are too large, or that the real one lacks, and can choose the wrong order."], "structure": {"cell": {"a": 3.037, "c": 9.39}, "sites": [["Ti", "1a", 0, 0, 0], ["Ti", "2g", 0, 0, 0.3312], ["Mn", "2h", 0.5, 0.5, 0.1648], ["Cu", "1d", 0.5, 0.5, 0.5]], "relaxed_in": "r²SCAN", "starting_structure": "a calculated one from the Open Quantum Materials Database"}, "values": {"filled_shells": {"Ti 3d": {"electrons_per_atom": 3.0, "centre_eV": -1.75, "lower_mark_eV": -3.8, "upper_mark_eV": -0.3}, "Mn 3d": {"electrons_per_atom": 5.8, "centre_eV": -2.18, "lower_mark_eV": -3.4, "upper_mark_eV": -0.6}, "Cu 3d": {"electrons_per_atom": 9.6, "centre_eV": -3.57, "lower_mark_eV": -4.2, "upper_mark_eV": -2.5}}, "states_at_the_fermi_level_per_eV_per_atom": 0.97, "mean_states_per_eV_per_atom_in_ranges_from_the_fermi_level": {"−1.5 to 0 eV": 0.95, "−0.3 to 0 eV": 0.97, "0 to 0.3 eV": 0.93, "0 to 1.5 eV": 1.0}, "shares_at_the_fermi_level_percent": {"Ti 3d": 47, "Mn 3d": 28, "Cu 3d": 3, "the rest": 22}, "states_at_the_fermi_level_per_eV_per_atom_of_its_element": {"Ti 3d": 0.92, "Mn 3d": 0.81, "Cu 3d": 0.17}}, "ground_state": {"method": "r²SCAN", "program": "our DFT code", "energy_above_hull_meV_per_atom": 21, "magnetic_order": "ferrimagnetic"}, "notes_on_the_results": {"notes": ["Within 1.5 eV of the Fermi level the density of states, per eV and atom and averaged over about 0.1 eV, is highest (1.38) at +1.40 eV. Within 1.5 eV of the Fermi level it is lowest (0.66) at −1.35 eV."]}, "run_times": {"this_property": ["Our DFT code, r²SCAN single point with density of states (6 atoms, 576 k-points, 3,388-point k-mesh for the density of states, spin-polarised): 35 s on 16 vCPUs (AMD EPYC)."]}}